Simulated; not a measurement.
{"formula": "Ba2ThS6", "space_group": "P4_2/nmc", "property": "relaxed structure and formation energy", "method": {"name": "r²SCAN+rVV10", "program": "our DFT code", "known_error": "On compounds with a large volume per atom in our tests, it missed measured formation enthalpies by 0.06 eV per atom and volumes by 1.7% on average. Its competing phases and elements may have used any of our builds. Put on one zero, their energies agreed within 0.13 meV per atom in nine of ten, but about one magnetic run in fifty ended in another state."}, "notes": ["A learned potential took the relaxation's first steps, and DFT finished it. No distortion of lower symmetry was looked for, except any that an order of spins or orbitals brings, so the crystal may be unstable against one.", "The values with spin–orbit coupling rest on a further run, with no atom moved. All the others leave it out. In our tests on ThN and ThTe, the coupling raised the formation energy by 0.01 eV per atom in our DFT code, but by 0.06 and 0.03 in VASP.", "The hull is built from a list of measured and predicted phases of these elements, in the same method. Most of those were relaxed by a learned potential and then loosely by DFT, which in a few left the potential's cell as it was.", "In our tests the cohesive energies of Th to Cm missed by up to 1 eV per atom.", "A label such as S1 counts that element's sites, in the structure's order.", "The formation energy is relative to bcc Ba, fcc Th and orthorhombic S₈.", "Our list of phases has no other structure of this formula, so none was compared.", "Thorium has no stable isotope, so this crystal is radioactive.", "The gap in r²SCAN+rVV10 is typically 20 to 30% too narrow, by our tests."], "structure": {"origin_choice": 2, "cell": {"a": 5.499, "c": 16.002}, "sites": [["Ba", "4c", 0.75, 0.25, 0.1132], ["Th", "2a", 0.75, 0.25, 0.75], ["S", "4d", 0.25, 0.25, 0.2233], ["S", "8g", 0.25, 0.5599, 0.4185]], "relaxed_in": "r²SCAN+rVV10", "before_relaxation": {"source": "a measured one from the Crystallography Open Database", "space_group": "P4_2/nmc", "origin_choice": 2, "cell": {"a": 5.481, "c": 15.986}, "sites": [["Ba", "4c", 0.75, 0.25, 0.1129], ["Th", "2a", 0.75, 0.25, 0.75], ["S", "4d", 0.25, 0.25, 0.2224], ["S", "8g", 0.25, 0.5586, 0.4184]]}}, "values": {"formation_energy_eV_per_atom": -1.945, "energy_above_hull_meV_per_atom": 0, "cohesive_energy_eV_per_atom": 5.2, "band_gap_eV": 1.51, "gap_is_direct": false, "least_direct_gap_eV": 1.56, "density_g_per_cm3": 4.8, "volume_Å3_per_atom": 26.89, "magnetic_order": "none", "formation_energy_with_spin_orbit_eV_per_atom": -1.944, "band_gap_with_spin_orbit_eV": 1.52, "least_direct_gap_with_spin_orbit_eV": 1.56, "dimensions_of_bonding": 3, "is_polar": false, "nearest_neighbours_Å": {"S–S": 2.09, "Th–S": 2.78, "Ba–S": 3.27}, "neighbours": {"Ba": "10 S (6 at 3.27, 2 at 3.29 and 2 at 3.80 Å)", "Th": "8 S (4 at 2.78 and 4 at 2.89 Å)", "S1": "2 Th at 2.78 Å (162° apart) and 4 Ba (2 at 3.27 and 2 at 3.80 Å)", "S2": "1 S at 2.09 Å, 1 Th at 2.89 Å and 3 Ba (2 at 3.27 and 1 at 3.29 Å)"}, "lowest_mixture_of_other_formulas": [{"formula": "Ba3ThS7", "space_group": "Imm2", "share_of_atoms": 0.407, "formation_energy_eV_per_atom": -2.044, "structure_is_by_analogy": true}, {"formula": "BaS3", "space_group": "P-42_1m", "share_of_atoms": 0.296, "formation_energy_eV_per_atom": -1.321, "structure_is_from": "the Materials Project"}, {"formula": "BaTh2S5", "space_group": "P2_1/c", "share_of_atoms": 0.296, "formation_energy_eV_per_atom": -2.423, "structure_is_from": "the Materials Project"}], "energy_above_that_mixture_meV_per_atom": -3}, "measured": ["Measured at 100 K: a = 5.481 Å and c = 15.986 Å (Mesbah et al., Inorganic Chemistry, 2012; COD 4331366). The relaxed volume is 0.8% larger. In the measured cell, the relaxed fractional coordinates put every atom within 0.02 Å of its measured place.", "Measured: band gap 2.46 eV (optical measurement).", "Measured: volume 26.68 Å³/atom (100 K, diffraction)."], "notes_on_the_results": {"notes": ["Through its 10 S, Ba shares faces with 3 Ba and 4 Th, edges with 4 Ba and 1 Th, and corners with 6 Ba. Through its 8 S, Th shares faces with 8 Ba, edges with 2 Ba, and corners with 4 Th.", "The relaxed crystal is itself among the listed phases, one from the Materials Project, and the Materials Project or the COD lists a sample in its space group.", "No moments survive from a start with parallel spins.", "The band gap is indirect, from a point near k = (0.41, 0, 0.44) to X. At their nearest, the two edges' k-points lie 0.20 Å⁻¹ apart. The least direct gap lies at a point near k = (0.48, 0, 0.42). Here k is in the reciprocal axes of the conventional cell."]}, "run_times": {"relaxation_and_ground_state": ["Our DFT code, r²SCAN+rVV10 single point, 3 runs (18 atoms): from 10 s (16 k-points) to 21 s (100 k-points) on 4 vCPUs (AMD EPYC), summing to 49 s.", "Our DFT code, r²SCAN+rVV10 relaxation (18 atoms, 16 k-points, 5 steps): 22 s on 4 vCPUs (AMD EPYC).", "Our DFT code, r²SCAN+rVV10 single point with band energies, 3 runs (18 atoms, 18 k-points): from 7 s to 10 s (both of those: bands at 26 k-points) on 16 vCPUs (AMD EPYC), summing to 25 s.", "Our DFT code, r²SCAN+rVV10+SOC single point with band energies (18 atoms, 16 k-points, bands at 12 k-points): 17 s on 16 vCPUs (AMD EPYC).", "Together these used 16 vCPU-minutes."]}}